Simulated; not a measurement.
{"formula": "Sb2S3", "space_group": "P-1", "property": "point defect", "of": {"defect": "O on S's site", "site": ["S", "2i", 0.0593, 0.0904, 0.3766]}, "method": {"name": "r²SCAN+rVV10 supercell at one k-point, searched from several starting structures in PBEsol, corrected for its size, and set against HSE06's band edges", "program": "VASP 6.6.1, with our DFT code for the band edges and the permittivity, and pydefect 0.10.1 for the correction"}, "notes": ["An electron that might trap itself beside it wasn't sought. Only the nearest neighbours are listed, so longer bonds may be left out.", "The remaining notes are on the crystal's structure and ground state.", "The gap in r²SCAN+rVV10 is typically 20 to 30% too narrow, by our tests."], "caution": "Some of these results are doubtful; see the notes after them.", "structure": {"cell": {"a": 6.211, "b": 8.804, "c": 10.501, "alpha": 100.19, "beta": 97.85, "gamma": 89.09}, "sites": [["Sb", "2i", 0.0624, 0.1378, 0.1507], ["Sb", "2i", 0.1632, 0.8184, 0.3454], ["Sb", "2i", 0.42, 0.6965, 0.6632], ["Sb", "2i", 0.3882, 0.3664, 0.8343], ["S", "2i", 0.0593, 0.0904, 0.3766], ["S", "2i", 0.0383, 0.27, 0.8752], ["S", "2i", 0.2321, 0.394, 0.2366], ["S", "2i", 0.2777, 0.4308, 0.6141], ["S", "2i", 0.3106, 0.7678, 0.8841], ["S", "2i", 0.4879, 0.892, 0.2608]], "relaxed_in": "r²SCAN+rVV10", "starting_structure": "a guess, made by putting other elements into another crystal's structure, and relaxing or resizing it with learned potentials"}, "values": {"stable_charges": null, "transition_levels": null, "formation_energy_with_fermi_level_at_valence_band_top_eV": null, "formation_energy_with_fermi_level_in_mid_gap_eV": null}, "ground_state": {"method": "r²SCAN+rVV10", "program": "our DFT code", "energy_above_hull_meV_per_atom": 39, "magnetic_order": "none"}, "notes_on_the_results": {"notes": ["Charges from +2 to −4 were calculated, in a supercell of 60 atoms whose images lie 10.9 Å apart. There, at one mean-value k-point, away from Γ, VASP relaxed 25 defect structures with PBEsol, and then, with r²SCAN+rVV10, the best at each charge that the defect held. A relaxation stops, often at its first step in the second functional, once it is predicted to gain under 4 meV more in the first or 8 meV in the second, and that gain is counted. One that runs out of steps may have up to 50 meV left. The size correction (after Kumagai and Oba) uses a static permittivity of 8.0 to 12.2 by axis. Of three sites it is on the one that is lowest at a charge of 0, by 0.05 and 0.10 eV in PBEsol. Its other charges were started only there, and on another site its levels may differ. Of the six sites that S has, only three were calculated.", "The band edges are HSE06's, by our DFT code, 2.4 eV apart. Aligned by the mean electrostatic potential, HSE06's valence-band top lies 0.32 eV below r²SCAN+rVV10's, and its conduction-band bottom 0.18 eV above r²SCAN+rVV10's, whose gap is 1.94 eV with the supercell's settings. These values leave out spin–orbit coupling, which narrows the ground state's gap by 0.03 eV. Unless it is said below, a deep level stays put while those edges move, so its depth changes by that edge's shift.", "The defect's levels aren't settled, since at a charge of +2, −2, −3 and −4 the whole cell rearranged. Started from the same rearrangement, the perfect supercell gains nothing that matters in PBEsol, so the rearrangement is the defect's own, and reaches too far for this cell.", "The study goes on without counting those runs of the defect, so none of the numbers below is settled. That leaves no calculated state at a charge of +2, −3 and −4, though one there may be stable. It may lie far lower, so any formation energy below may be far too high, and any charge beyond those that were calculated is a guess. As the Fermi level rises through the gap, the defect's charge goes from 0 to −2. (0/−2) lies 2.34 eV above the valence-band top and 0.10 eV below the conduction-band bottom. It takes more than one electron at once (negative U), and there the charge −1 lies 0.41 eV higher.", "At a charge of 0, it has 2 Sb at 1.99 Å, where S had 2 Sb at 2.45 to 2.48 Å, and lies 0.7 Å off the site. At a charge of −2, it has 2 Sb at 1.94 to 2.13 Å, where S had 2 Sb at 2.45 to 2.48 Å (of which 1 Sb is now 3.74 Å away), and lies 1.1 Å off the site, and one Sb atom has moved 0.8 Å towards the defect's site.", "Formation energy, not settled: 0.43 eV with the Fermi level in mid-gap (0.43 eV at the valence-band top and 0.23 eV at the conduction-band bottom), under the conditions of growth that favour the defect most, with chemical potentials, counted from the elements at 0 K, of −2.26 eV for O and −0.15 eV for S, in equilibrium with solid Sb₂OS₂ from the Materials Project.", "At a charge of −2 the defect can capture a hole from the valence-band top, which frees 1.93 eV. Its luminescence isn't settled, since its levels aren't, so these numbers are only for information. The atoms then move, by 8.9 amu^½ Å in mass-weighted distance, and give 0.73 eV to phonons, so the emission peaks at 1.20 eV. Of that relaxation, 0.04 eV is the correction for the cell's size, mostly for the ions' polarisation beyond it. The motion and its forces are only those within the cell. By the forces that set off that motion, the phonons' mean energy is 16 meV, and so the Huang–Rhys factor is 47. That makes the band 0.25 eV wide at half its height in the cold, and 0.47 eV at 300 K. The two states' parabolas cross 0.49 eV up, which is the classical barrier to capture without light. Any error in HSE06's gap passes into these energies. This capture is at the level (−1/−2), 1.93 eV above the valence-band top and 0.51 eV below the conduction-band bottom. That isn't among the levels above, since the state at a charge of −1 misses being stable by 0.41 eV where it comes nearest. In that state, with one unpaired electron and 65% of the atoms' spin on one Sb, it has 2 Sb at 1.96 to 2.10 Å, where S had 2 Sb at 2.45 to 2.48 Å (of which 1 Sb is now 3.52 Å away), and lies 1.1 Å off the site.", "At a charge of +2, −2, −3 and −4 at least one starting structure didn't settle, or rearranged the whole cell, and is left out. That near the conduction-band bottom, and at so high a charge, (0/−2) may not lie in the gap at all, given the error of the correction for the cell's size.", "These further numbers aren't settled. States at a charge of +2, −2, −3 and −4 aren't counted, since the whole cell rearranged. If they are counted, then by r²SCAN+rVV10's own states, at +2, 0, −1, −2, −3 and −4, (0/−2) lies 0.20 eV below the conduction-band bottom, (−2/−4) lies 0.08 eV below the conduction-band bottom, the uncounted state at a charge of +2 misses being stable by 0.47 eV and the uncounted state at a charge of −3 misses being stable by 0.56 eV.", "The remaining notes are on the crystal's structure and ground state.", "The crystal lies 39 meV per atom above another structure of this formula, one from the Materials Project in space group Pnma, whose strongest bonds, judged by their lengths, form chains."], "on_the_method": {"known_error": "This sort of defect wasn't checked systematically, but donors' levels deeper than 0.1 eV were 0.4 eV from measured ones on average, and anion vacancies' 0.6 eV; formation energies were 0.5 eV off for Schottky and Frenkel pairs, nearly all in halides, and a like calculation of neutral oxygen vacancies was 0.8 eV off."}}, "run_times": {"this_property": ["Our DFT code, r²SCAN single point (20 atoms, 24 k-points): 18 s on 4 vCPUs (AMD EPYC).", "Our DFT code, r²SCAN single point (20 atoms, 72 k-points): 14 s on 16 vCPUs (AMD EPYC).", "Our DFT code, r²SCAN single point with band energies, 3 runs (20 atoms, 24 k-points): from 9 s (bands at 15 k-points) to 14 s (bands at 45 k-points) on 16 vCPUs (AMD EPYC), summing to 36 s.", "Our DFT code, HSE06 single point with band energies (20 atoms, 24 k-points, bands at 4 k-points): 4.2 min on 32 vCPUs (AMD EPYC).", "Our DFT code, r²SCAN single point with band energies (20 atoms, 40 k-points, bands at 4 k-points): 11 s on 16 vCPUs (AMD EPYC).", "Our DFT code, r²SCAN DFPT Γ-point phonons, permittivity and Born charges with their ground state (20 atoms, 36 k-points, further k-points of its own for the field's response): 2.2 min on 16 vCPUs (AMD EPYC).", "pydefect, finite-size charge corrections, 30 runs: 2 to 4 s each on 4 vCPUs, summing to 75 s.", "Its runs, timed or not, include those on the perfect crystal, and any on an element, but not those behind its hull of competing phases."]}}